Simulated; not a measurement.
{"material": "amorphous Hf₀.₈Y₀.₂O₁.₁₆N₀.₅ on monolayer WS₂", "family": "amorphous insulators on monolayer channels", "design": {"channel": "WS2", "host": "Hf", "guest": "Y", "share": 0.2, "nitrogen": 0.3}, "what": "one cell of amorphous Hf₀.₈Y₀.₂O₁.₁₆N₀.₅", "formula": "Hf32Y8N20O46", "method": "Quenched from the melt with the learned potential PET-MAD, which also gave the vibrations, and relaxed with its cell in r²SCAN (our DFT code). The gap with vibrations is from one snapshot, so its difference from the gap at rest is noisy. A gap is at Γ. It passes over one filled level for every 20 anions, and up to as many empty ones that are spread over fewer than ten atoms. The optical permittivity is from r²SCAN in VASP.", "check_against_measurements": {"summary": "This method failed its check, against 20 barriers for holes by photoemission on MoS₂ and WS₂ of one or more layers. A change of insulator was 1.31 eV off (root mean square), where 0.5 was allowed and predicting no change gives 1.28. The values were 1.0 eV off, and the worst, one each of TiO₂ and ZnO, 2.5 eV. Three changes of channel on silica were 0.95 eV off, against 0.57. Six conduction edges by internal photoemission were from 0.4 eV too low to 1.4 eV too high. These figures are from before hydrogen was tethered to the anions in the melt. The channel's gap, which the barrier for electrons subtracts, is unchecked, as are the density, the permittivity and the bonds.", "properties": {}}, "caveats": ["By our own rule, a cell is partly crystallised if its cations' strongest Bragg peak is over half a perfect crystal's. Glassy ones have 0.15 to 0.4 of it, and some lie between.", "The hybrid's gaps of these glasses can miss those of real films by about 2 eV either way. Silica's is 9.9 eV against a measured 8.9 (Afanas'ev and Stesmans, 2000)."], "quench_ps": 13.8, "partly_crystallised": false, "density_g_cm3": 8.666, "optical_permittivity_zz": 4.946, "gap_ev": {"r2scan": 3.089, "hse06": 3.853, "dielectric_dependent_pbe0": 4.226, "dielectric_dependent_pbe0_with_vibrations": 4.084}, "cations": {"Hf": {"anions_around": 6.094, "median_bond_angstrom": 2.142}, "Y": {"anions_around": 7.125, "median_bond_angstrom": 2.33}}, "largest_force_left_ev_angstrom": 0.039, "structure_from_learned_potential": {"lattice_angstrom": [[11.271, 0.0, 0.0], [0.0, 11.271, 0.0], [0.0, 0.0, 11.271]], "sites_fractional": [["O", 0.5976, 0.3185, 0.6523], ["O", 0.6701, 0.3023, 0.9134], ["O", 0.1524, 0.2095, 0.9348], ["O", 0.3615, 0.7701, 0.5801], ["N", 0.4485, 0.6772, 0.0581], ["N", 0.8832, 0.9976, 0.241], ["Y", 0.9709, 0.7986, 0.3825], ["Y", 0.8019, 0.6737, 0.6878], ["Hf", 0.4171, 0.9112, 0.677], ["O", 0.6229, 0.5328, 0.9703], ["Hf", 0.3041, 0.1867, 0.0629], ["O", 0.6315, 0.8598, 0.0523], ["N", 0.2449, 0.9661, 0.6965], ["Hf", 0.9904, 0.5404, 0.5057], ["Hf", 0.1721, 0.0924, 0.5776], ["O", 0.795, 0.0426, 0.4923], ["Hf", 0.0117, 0.2364, 0.0434], ["Y", 0.3074, 0.551, 0.7289], ["N", 0.7413, 0.4827, 0.223], ["O", 0.8017, 0.8447, 0.5922], ["Hf", 0.996, 0.4376, 0.8116], ["Hf", 0.9942, 0.9619, 0.1011], ["Hf", 0.5136, 0.8031, 0.182], ["O", 0.9019, 0.8287, 0.019], ["N", 0.9175, 0.0832, 0.9873], ["N", 0.9717, 0.2838, 0.2221], ["Hf", 0.8844, 0.1676, 0.3397], ["O", 0.1693, 0.4629, 0.8521], ["O", 0.3457, 0.5867, 0.316], ["N", 0.7125, 0.1885, 0.213], ["Hf", 0.6457, 0.3258, 0.3256], ["O", 0.3974, 0.8198, 0.3256], ["O", 0.4871, 0.591, 0.7926], ["O", 0.79, 0.0135, 0.7723], ["Y", 0.6407, 0.1325, 0.5966], ["N", 0.5317, 0.2194, 0.4386], ["Hf", 0.577, 0.43, 0.8176], ["N", 0.0044, 0.4638, 0.0473], ["O", 0.3747, 0.8971, 0.0869], ["Hf", 0.1765, 0.4848, 0.0299], ["N", 0.4225, 0.2847, 0.9572], ["O", 0.1166, 0.0973, 0.1391], ["O", 0.952, 0.4154, 0.64], ["Hf", 0.7241, 0.6013, 0.3689], ["Hf", 0.3767, 0.2077, 0.7929], ["Hf", 0.6912, 0.8841, 0.4581], ["Hf", 0.3093, 0.7753, 0.9671], ["N", 0.3203, 0.0694, 0.9148], ["O", 0.0515, 0.9318, 0.5153], ["N", 0.4502, 0.8444, 0.849], ["Hf", 0.9137, 0.9757, 0.6434], ["O", 0.1394, 0.8991, 0.97], ["Hf", 0.5666, 0.7006, 0.906], ["Hf", 0.577, 0.244, 0.061], ["O", 0.4982, 0.0841, 0.7473], ["O", 0.0039, 0.8643, 0.7583], ["O", 0.6076, 0.9474, 0.2878], ["O", 0.2928, 0.3491, 0.4221], ["N", 0.0758, 0.1537, 0.4058], ["O", 0.2611, 0.2167, 0.6574], ["O", 0.2185, 0.7156, 0.8096], ["O", 0.0403, 0.098, 0.7044], ["Hf", 0.2412, 0.5196, 0.4377], ["Hf", 0.9206, 0.4592, 0.213], ["O", 0.7839, 0.7782, 0.3508], ["O", 0.8098, 0.55, 0.5266], ["O", 0.54, 0.9645, 0.5366], ["O", 0.9415, 0.6003, 0.8112], ["Y", 0.037, 0.7319, 0.913], ["O", 0.1419, 0.6806, 0.4019], ["Hf", 0.4619, 0.6793, 0.4376], ["Y", 0.4522, 0.0666, 0.3507], ["N", 0.5989, 0.4662, 0.4475], ["Y", 0.24, 0.7299, 0.2399], ["O", 0.9194, 0.3022, 0.8959], ["O", 0.0846, 0.4433, 0.3704], ["O", 0.6179, 0.7226, 0.5089], ["O", 0.2827, 0.0167, 0.4473], ["Hf", 0.7916, 0.1758, 0.8655], ["O", 0.4678, 0.1049, 0.1183], ["N", 0.8005, 0.2962, 0.4349], ["Hf", 0.1582, 0.2901, 0.3079], ["N", 0.5752, 0.6631, 0.2767], ["Hf", 0.1659, 0.0291, 0.3137], ["O", 0.2897, 0.1525, 0.2593], ["O", 0.2123, 0.3394, 0.1363], ["O", 0.1564, 0.5492, 0.5982], ["O", 0.4114, 0.3814, 0.7274], ["O", 0.1021, 0.8733, 0.2445], ["Hf", 0.5718, 0.531, 0.1419], ["Hf", 0.7656, 0.3818, 0.5932], ["Hf", 0.4847, 0.9947, 0.9584], ["Hf", 0.4714, 0.3692, 0.5282], ["O", 0.9775, 0.7021, 0.5664], ["Hf", 0.7693, 0.907, 0.9207], ["N", 0.7149, 0.7676, 0.8346], ["O", 0.3872, 0.5412, 0.5431], ["O", 0.7164, 0.4963, 0.7357], ["N", 0.6646, 0.0684, 0.9747], ["O", 0.7933, 0.2272, 0.6935], ["Y", 0.1525, 0.7853, 0.6241], ["Hf", 0.1501, 0.032, 0.8488], ["O", 0.9231, 0.5966, 0.335], ["Hf", 0.7199, 0.0235, 0.164], ["N", 0.5265, 0.3663, 0.1821], ["N", 0.1874, 0.6619, 0.0572]]}, "structure_after_r2scan": {"lattice_angstrom": [[11.255, -0.132, 0.015], [-0.132, 11.627, 0.236], [0.015, 0.236, 10.898]], "sites_fractional": [["O", 0.5592, 0.2804, 0.686], ["O", 0.679, 0.3079, 0.921], ["O", 0.1541, 0.2072, 0.9308], ["O", 0.3578, 0.7628, 0.5872], ["N", 0.4454, 0.6752, 0.0574], ["N", 0.8937, 0.0015, 0.2554], ["Y", 0.964, 0.7966, 0.3866], ["Y", 0.8037, 0.6773, 0.6822], ["Hf", 0.4188, 0.9063, 0.6746], ["O", 0.6172, 0.5353, 0.972], ["Hf", 0.3053, 0.1941, 0.0592], ["O", 0.6282, 0.8552, 0.0388], ["N", 0.2495, 0.9629, 0.6985], ["Hf", 0.9932, 0.5402, 0.5053], ["Hf", 0.188, 0.0921, 0.5756], ["O", 0.7954, 0.0541, 0.4954], ["Hf", 0.0125, 0.2313, 0.0415], ["Y", 0.3057, 0.559, 0.7255], ["N", 0.7327, 0.4852, 0.2233], ["O", 0.8264, 0.8451, 0.5625], ["Hf", 0.9846, 0.4506, 0.8296], ["Hf", 0.9942, 0.9619, 0.1019], ["Hf", 0.517, 0.7968, 0.1786], ["O", 0.8959, 0.8361, 0.0194], ["N", 0.9042, 0.0852, 0.9988], ["N", 0.9843, 0.2737, 0.222], ["Hf", 0.8899, 0.1728, 0.3534], ["O", 0.1599, 0.4771, 0.861], ["O", 0.3419, 0.5969, 0.3078], ["N", 0.714, 0.1883, 0.2211], ["Hf", 0.6481, 0.325, 0.33], ["O", 0.4063, 0.8187, 0.329], ["O", 0.4875, 0.5934, 0.7887], ["O", 0.7928, 0.0214, 0.7639], ["Y", 0.6375, 0.1209, 0.6052], ["N", 0.5334, 0.213, 0.4444], ["Hf", 0.5642, 0.4307, 0.8281], ["N", 0.9949, 0.4566, 0.0526], ["O", 0.3739, 0.8885, 0.0873], ["Hf", 0.1655, 0.4933, 0.0419], ["N", 0.4352, 0.2909, 0.9501], ["O", 0.1193, 0.0918, 0.1328], ["O", 0.9441, 0.4276, 0.6508], ["Hf", 0.7267, 0.602, 0.3645], ["Hf", 0.405, 0.212, 0.783], ["Hf", 0.6937, 0.8843, 0.4474], ["Hf", 0.3081, 0.7704, 0.9662], ["N", 0.3297, 0.0805, 0.9128], ["O", 0.0589, 0.9334, 0.5046], ["N", 0.4473, 0.8399, 0.8487], ["Hf", 0.9205, 0.9777, 0.6374], ["O", 0.1356, 0.9028, 0.969], ["Hf", 0.5656, 0.7018, 0.9004], ["Hf", 0.5791, 0.2432, 0.065], ["O", 0.5039, 0.0592, 0.7574], ["O", 0.9914, 0.8585, 0.7525], ["O", 0.6147, 0.9471, 0.2771], ["O", 0.2975, 0.3536, 0.4193], ["N", 0.0791, 0.1562, 0.4169], ["O", 0.2995, 0.2087, 0.6345], ["O", 0.2108, 0.7175, 0.8091], ["O", 0.0526, 0.0932, 0.7011], ["Hf", 0.2424, 0.5171, 0.4313], ["Hf", 0.9115, 0.4415, 0.2328], ["O", 0.7796, 0.7741, 0.3372], ["O", 0.8096, 0.5578, 0.5278], ["O", 0.5462, 0.9583, 0.5325], ["O", 0.9261, 0.6063, 0.8259], ["Y", 0.03, 0.737, 0.9176], ["O", 0.138, 0.676, 0.4029], ["Hf", 0.4613, 0.6833, 0.4426], ["Y", 0.4545, 0.0681, 0.34], ["N", 0.6094, 0.4429, 0.4711], ["Y", 0.2376, 0.7427, 0.2435], ["O", 0.9201, 0.2971, 0.8924], ["O", 0.0852, 0.4422, 0.3623], ["O", 0.6196, 0.7286, 0.5125], ["O", 0.2845, 0.0105, 0.4402], ["Hf", 0.7873, 0.1799, 0.8641], ["O", 0.4629, 0.1055, 0.1193], ["N", 0.8269, 0.3276, 0.4132], ["Hf", 0.1614, 0.2897, 0.3074], ["N", 0.5703, 0.6556, 0.2811], ["Hf", 0.1518, 0.0301, 0.3177], ["O", 0.2832, 0.1573, 0.26], ["O", 0.2166, 0.3415, 0.1287], ["O", 0.1586, 0.5366, 0.5954], ["O", 0.3976, 0.3942, 0.7291], ["O", 0.0988, 0.8752, 0.2465], ["Hf", 0.562, 0.526, 0.1468], ["Hf", 0.7595, 0.3898, 0.5894], ["Hf", 0.4846, 0.9933, 0.9548], ["Hf", 0.4595, 0.3552, 0.5354], ["O", 0.9843, 0.6938, 0.5732], ["Hf", 0.7652, 0.9062, 0.9142], ["N", 0.7107, 0.7775, 0.8189], ["O", 0.3919, 0.5373, 0.5359], ["O", 0.7049, 0.486, 0.7323], ["N", 0.6602, 0.072, 0.9749], ["O", 0.7812, 0.2358, 0.6846], ["Y", 0.153, 0.7899, 0.6228], ["Hf", 0.1639, 0.0369, 0.8525], ["O", 0.9205, 0.5927, 0.3303], ["Hf", 0.7366, 0.0352, 0.1611], ["N", 0.5246, 0.3593, 0.1878], ["N", 0.177, 0.6669, 0.0638]]}, "run_times": ["r²SCAN and HSE06 on the channel in our DFT code, 2 runs (3 to 12 atoms): 22 to 28 s each on 16 vCPUs (AMD EPYC, Intel Xeon).", "melt, quench and vibrations of the glass with PET-MAD, 6 runs (106 atoms): 1,800 to 2,693 s each on 4 vCPUs (AMD EPYC).", "r²SCAN relaxation of the glass in our DFT code, 6 runs (106 atoms): 135 to 585 s each on 16 vCPUs (AMD EPYC).", "levels of the glass in our DFT code, once with HSE06 and twice with dielectric-dependent PBE0, 6 runs (106 atoms): 565 to 1,145 s each on 16 vCPUs (AMD EPYC).", "melt and quench of the film with PET-MAD, 16 runs (128 atoms): 784 to 984 s each on 4 vCPUs (Intel Xeon).", "relaxation of the sheet on the film with PET-MAD and D3, 16 runs (164 atoms): 291 to 1,209 s each on 4 vCPUs (AMD EPYC, Intel Xeon).", "r²SCAN+rVV10 relaxation of the stack in our DFT code, 16 runs (164 atoms): 101 to 179 s each on 16 vCPUs (AMD EPYC)."]}